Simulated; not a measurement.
{"material": "amorphous La₀.₉Y₀.₁O₁.₅ on 4H-SiC", "family": "amorphous insulators on GaN and silicon carbide", "design": {"channel": "4H-SiC", "host": "La", "guest": "Y", "share": 0.1, "nitrogen": 0}, "what": "one periodic stack of partly crystallised La₀.₉Y₀.₁O₁.₅ and 4H-SiC(0001), with two interfaces", "formula": "La31Y3C120H24O63Si120", "method": "Quenched from the melt with the learned potential PET-MAD, and partly relaxed in r²SCAN with the channel's inner planes held. The barriers use this stack's line-up, HSE06 edges for the channel, and dielectric-dependent PBE0 edges for the vibrating glass. The channel is two mirrored halves, whose backs are capped with hydrogen and face each other across a gap.", "check_against_measurements": {"summary": "Barriers for holes were compared with 18 photoemission values from three groups, mostly of simple oxides on GaN. A change of insulator within one group's values was 0.63 eV off, against 1.03 eV for predicting no change, but among the metal oxides alone it was hardly better than predicting no change. Barriers for electrons failed the same check (1.6 eV off, no better than no change), and oxynitrides, the interface's own dipole and the other properties are unchecked.", "properties": {"barrier for holes": {"bar": "missed, with an error in a change of 0.63 eV, where 0.5 was allowed and predicting no change gives 1.03", "least_change_taken_as_resolved": "0.65 eV"}}, "failed": {"barrier for electrons": "an error in a change of 1.63 eV, against a bar of 0.50 and 1.60 for predicting no change"}}, "known_limit": "Against 12 measured cases on GaN and SiC, ten of this method's conduction edges were within about 0.8 eV, as often high as low. MgO's was about 3 eV too low, and that of an oxide of Al and Ti 1.5 eV too high. So a change in the barrier for electrons between insulators was no better than predicting none.", "caveats": ["By our own rule, a cell is partly crystallised if its cations' strongest Bragg peak is over half a perfect crystal's. Glassy ones have 0.15 to 0.4 of it, and some lie between.", "The hybrid's gaps of these glasses can miss those of real films by about 2 eV either way. Silica's is 9.9 eV against a measured 8.9 (Afanas'ev and Stesmans, 2000), and MgO's barriers on GaN are 2.3 eV for holes and 0.1 for electrons, against a measured 1.2 and 2.8 (Supardan and colleagues, 2019)."], "caution": "Some of these results are doubtful; see the notes after them.", "quench_ps": 13.8, "partly_crystallised": true, "strongest_bragg_peak_of_the_cations": 0.625, "barriers_ev": {"electrons": 0.476, "holes": 1.511}, "r2scan_gap_at_one_k_point_ev": 1.559, "largest_force_left_ev_angstrom": 0.337, "structure_from_learned_potential": {"lattice_angstrom": [[9.228, 5.328, 0.0], [-9.228, 5.328, 0.0], [0.0, 0.0, 46.235]], "sites_fractional": [["Si", 0.9998, 0.4985, 0.5947], ["Si", 0.1659, 0.8334, 0.5939], ["Si", 0.9968, 0.0023, 0.5918], ["Si", 0.1712, 0.333, 0.5932], ["Si", 0.3334, 0.667, 0.5929], ["Si", 0.3293, 0.1624, 0.5943], ["Si", 0.501, 0.4986, 0.5888], ["Si", 0.6616, 0.8251, 0.5928], ["Si", 0.5006, 0.9968, 0.5946], ["Si", 0.6679, 0.3342, 0.5935], ["Si", 0.835, 0.6693, 0.5928], ["Si", 0.8276, 0.1605, 0.5937], ["C", 0.1652, 0.6653, 0.58], ["C", 0.334, 0.9984, 0.5802], ["C", 0.1676, 0.1667, 0.5788], ["C", 0.3337, 0.501, 0.5784], ["C", 0.4988, 0.8319, 0.5791], ["C", 0.4981, 0.3288, 0.5795], ["C", 0.6679, 0.6647, 0.5779], ["C", 0.8271, 0.9956, 0.5788], ["C", 0.6646, 0.1657, 0.5797], ["C", 0.8347, 0.5004, 0.5798], ["C", 0.001, 0.8353, 0.5792], ["C", 0.9993, 0.3304, 0.5808], ["Si", 0.1661, 0.6665, 0.5389], ["Si", 0.3334, 0.9996, 0.539], ["Si", 0.167, 0.1667, 0.5384], ["Si", 0.3334, 0.5003, 0.5379], ["Si", 0.4997, 0.8336, 0.5385], ["Si", 0.4995, 0.3322, 0.5383], ["Si", 0.667, 0.6665, 0.5376], ["Si", 0.8319, 0.9993, 0.5383], ["Si", 0.6661, 0.1663, 0.5388], ["Si", 0.834, 0.5, 0.5388], ["Si", 0.0005, 0.8337, 0.5385], ["Si", 0.9996, 0.3327, 0.5392], ["C", 0.1667, 0.5, 0.5248], ["C", 0.3333, 0.8333, 0.5248], ["C", 0.1667, 1.0, 0.5248], ["C", 0.3333, 0.3333, 0.5248], ["C", 0.5, 0.6667, 0.5248], ["C", 0.5, 0.1667, 0.5248], ["C", 0.6667, 0.5, 0.5248], ["C", 0.8333, 0.8333, 0.5248], ["C", 0.6667, 1.0, 0.5248], ["C", 0.8333, 0.3333, 0.5248], ["C", 0.0, 0.6667, 0.5248], ["C", 0.0, 0.1667, 0.5248], ["Si", 0.1667, 0.5, 0.4838], ["Si", 0.3333, 0.8333, 0.4838], ["Si", 0.1667, 1.0, 0.4838], ["Si", 0.3333, 0.3333, 0.4838], ["Si", 0.5, 0.6667, 0.4838], ["Si", 0.5, 0.1667, 0.4838], ["Si", 0.6667, 0.5, 0.4838], ["Si", 0.8333, 0.8333, 0.4838], ["Si", 0.6667, 1.0, 0.4838], ["Si", 0.8333, 0.3333, 0.4838], ["Si", 0.0, 0.6667, 0.4838], ["Si", 0.0, 0.1667, 0.4838], ["C", 0.1667, 0.6667, 0.4702], ["C", 0.3333, 0.0, 0.4702], ["C", 0.1667, 0.1667, 0.4702], ["C", 0.3333, 0.5, 0.4702], ["C", 0.5, 0.8333, 0.4702], ["C", 0.5, 0.3333, 0.4702], ["C", 0.6667, 0.6667, 0.4702], ["C", 0.8333, 0.0, 0.4702], ["C", 0.6667, 0.1667, 0.4702], ["C", 0.8333, 0.5, 0.4702], ["C", 0.0, 0.8333, 0.4702], ["C", 0.0, 0.3333, 0.4702], ["Si", 0.1667, 0.6667, 0.4293], ["Si", 0.3333, 0.0, 0.4293], ["Si", 0.1667, 0.1667, 0.4293], ["Si", 0.3333, 0.5, 0.4293], ["Si", 0.5, 0.8333, 0.4293], ["Si", 0.5, 0.3333, 0.4293], ["Si", 0.6667, 0.6667, 0.4293], ["Si", 0.8333, 0.0, 0.4293], ["Si", 0.6667, 0.1667, 0.4293], ["Si", 0.8333, 0.5, 0.4293], ["Si", 0.0, 0.8333, 0.4293], ["Si", 0.0, 0.3333, 0.4293], ["C", 1.0, 0.5, 0.4158], ["C", 0.1667, 0.8333, 0.4158], ["C", 0.0, 0.0, 0.4158], ["C", 0.1667, 0.3333, 0.4158], ["C", 0.3333, 0.6667, 0.4158], ["C", 0.3333, 0.1667, 0.4158], ["C", 0.5, 0.5, 0.4158], ["C", 0.6667, 0.8333, 0.4158], ["C", 0.5, 1.0, 0.4158], ["C", 0.6667, 0.3333, 0.4158], ["C", 0.8333, 0.6667, 0.4158], ["C", 0.8333, 0.1667, 0.4158], ["Si", 1.0, 0.5, 0.3749], ["Si", 0.1667, 0.8333, 0.3749], ["Si", 0.0, 0.0, 0.3749], ["Si", 0.1667, 0.3333, 0.3749], ["Si", 0.3333, 0.6667, 0.3749], ["Si", 0.3333, 0.1667, 0.3749], ["Si", 0.5, 0.5, 0.3749], ["Si", 0.6667, 0.8333, 0.3749], ["Si", 0.5, 1.0, 0.3749], ["Si", 0.6667, 0.3333, 0.3749], ["Si", 0.8333, 0.6667, 0.3749], ["Si", 0.8333, 0.1667, 0.3749], ["C", 0.1667, 0.6667, 0.3612], ["C", 0.3333, 0.0, 0.3612], ["C", 0.1667, 0.1667, 0.3612], ["C", 0.3333, 0.5, 0.3612], ["C", 0.5, 0.8333, 0.3612], ["C", 0.5, 0.3333, 0.3612], ["C", 0.6667, 0.6667, 0.3612], ["C", 0.8333, 0.0, 0.3612], ["C", 0.6667, 0.1667, 0.3612], ["C", 0.8333, 0.5, 0.3612], ["C", 0.0, 0.8333, 0.3612], ["C", 0.0, 0.3333, 0.3612], ["H", 0.1667, 0.6667, 0.3381], ["H", 0.3333, 0.0, 0.3381], ["H", 0.1667, 0.1667, 0.3381], ["H", 0.3333, 0.5, 0.3381], ["H", 0.5, 0.8333, 0.3381], ["H", 0.5, 0.3333, 0.3381], ["H", 0.6667, 0.6667, 0.3381], ["H", 0.8333, 0.0, 0.3381], ["H", 0.6667, 0.1667, 0.3381], ["H", 0.8333, 0.5, 0.3381], ["H", 0.0, 0.8333, 0.3381], ["H", 0.0, 0.3333, 0.3381], ["Si", 0.9946, 0.5044, 0.9983], ["Si", 0.1654, 0.833, 0.0044], ["Si", 0.0075, 0.0024, 0.9995], ["Si", 0.1678, 0.3328, 0.9992], ["Si", 0.3244, 0.6615, 0.0009], ["Si", 0.336, 0.1676, 0.9997], ["Si", 0.4997, 0.5024, 0.999], ["Si", 0.6634, 0.832, 0.9995], ["Si", 0.4958, 0.995, 0.9984], ["Si", 0.6641, 0.3336, 0.9993], ["Si", 0.8319, 0.6738, 0.0003], ["Si", 0.8337, 0.1638, 0.9969], ["C", 0.161, 0.6644, 0.0148], ["C", 0.3347, 0.0011, 0.0141], ["C", 0.1693, 0.1682, 0.0137], ["C", 0.3319, 0.4987, 0.0138], ["C", 0.4961, 0.8306, 0.0132], ["C", 0.4994, 0.3348, 0.0136], ["C", 0.6642, 0.6679, 0.0139], ["C", 0.8351, 0.9992, 0.0122], ["C", 0.6658, 0.1641, 0.0118], ["C", 0.83, 0.5029, 0.0131], ["C", 0.9996, 0.8352, 0.0149], ["C", 0.9985, 0.3351, 0.0115], ["Si", 0.1653, 0.6658, 0.0551], ["Si", 0.3338, 0.0003, 0.0547], ["Si", 0.1672, 0.1672, 0.0543], ["Si", 0.3332, 0.4995, 0.0543], ["Si", 0.4996, 0.8331, 0.0541], ["Si", 0.4999, 0.3338, 0.0542], ["Si", 0.6659, 0.6667, 0.0544], ["Si", 0.8338, 0.0002, 0.0536], ["Si", 0.6667, 0.166, 0.0534], ["Si", 0.8327, 0.5004, 0.054], ["Si", 0.9999, 0.8337, 0.0552], ["Si", 0.9994, 0.3336, 0.0533], ["C", 0.1667, 0.5, 0.068], ["C", 0.3333, 0.8333, 0.068], ["C", 0.1667, 1.0, 0.068], ["C", 0.3333, 0.3333, 0.068], ["C", 0.5, 0.6667, 0.068], ["C", 0.5, 0.1667, 0.068], ["C", 0.6667, 0.5, 0.068], ["C", 0.8333, 0.8333, 0.068], ["C", 0.6667, 1.0, 0.068], ["C", 0.8333, 0.3333, 0.068], ["C", 0.0, 0.6667, 0.068], ["C", 0.0, 0.1667, 0.068], ["Si", 0.1667, 0.5, 0.1089], ["Si", 0.3333, 0.8333, 0.1089], ["Si", 0.1667, 1.0, 0.1089], ["Si", 0.3333, 0.3333, 0.1089], ["Si", 0.5, 0.6667, 0.1089], ["Si", 0.5, 0.1667, 0.1089], ["Si", 0.6667, 0.5, 0.1089], ["Si", 0.8333, 0.8333, 0.1089], ["Si", 0.6667, 1.0, 0.1089], ["Si", 0.8333, 0.3333, 0.1089], ["Si", 0.0, 0.6667, 0.1089], ["Si", 0.0, 0.1667, 0.1089], ["C", 0.1667, 0.6667, 0.1226], ["C", 0.3333, 0.0, 0.1226], ["C", 0.1667, 0.1667, 0.1226], ["C", 0.3333, 0.5, 0.1226], ["C", 0.5, 0.8333, 0.1226], ["C", 0.5, 0.3333, 0.1226], ["C", 0.6667, 0.6667, 0.1226], ["C", 0.8333, 0.0, 0.1226], ["C", 0.6667, 0.1667, 0.1226], ["C", 0.8333, 0.5, 0.1226], ["C", 0.0, 0.8333, 0.1226], ["C", 0.0, 0.3333, 0.1226], ["Si", 0.1667, 0.6667, 0.1634], ["Si", 0.3333, 0.0, 0.1634], ["Si", 0.1667, 0.1667, 0.1634], ["Si", 0.3333, 0.5, 0.1634], ["Si", 0.5, 0.8333, 0.1634], ["Si", 0.5, 0.3333, 0.1634], ["Si", 0.6667, 0.6667, 0.1634], ["Si", 0.8333, 0.0, 0.1634], ["Si", 0.6667, 0.1667, 0.1634], ["Si", 0.8333, 0.5, 0.1634], ["Si", 0.0, 0.8333, 0.1634], ["Si", 0.0, 0.3333, 0.1634], ["C", 1.0, 0.5, 0.1769], ["C", 0.1667, 0.8333, 0.1769], ["C", 0.0, 0.0, 0.1769], ["C", 0.1667, 0.3333, 0.1769], ["C", 0.3333, 0.6667, 0.1769], ["C", 0.3333, 0.1667, 0.1769], ["C", 0.5, 0.5, 0.1769], ["C", 0.6667, 0.8333, 0.1769], ["C", 0.5, 1.0, 0.1769], ["C", 0.6667, 0.3333, 0.1769], ["C", 0.8333, 0.6667, 0.1769], ["C", 0.8333, 0.1667, 0.1769], ["Si", 1.0, 0.5, 0.2178], ["Si", 0.1667, 0.8333, 0.2178], ["Si", 0.0, 0.0, 0.2178], ["Si", 0.1667, 0.3333, 0.2178], ["Si", 0.3333, 0.6667, 0.2178], ["Si", 0.3333, 0.1667, 0.2178], ["Si", 0.5, 0.5, 0.2178], ["Si", 0.6667, 0.8333, 0.2178], ["Si", 0.5, 1.0, 0.2178], ["Si", 0.6667, 0.3333, 0.2178], ["Si", 0.8333, 0.6667, 0.2178], ["Si", 0.8333, 0.1667, 0.2178], ["C", 0.1667, 0.6667, 0.2315], ["C", 0.3333, 0.0, 0.2315], ["C", 0.1667, 0.1667, 0.2315], ["C", 0.3333, 0.5, 0.2315], ["C", 0.5, 0.8333, 0.2315], ["C", 0.5, 0.3333, 0.2315], ["C", 0.6667, 0.6667, 0.2315], ["C", 0.8333, 0.0, 0.2315], ["C", 0.6667, 0.1667, 0.2315], ["C", 0.8333, 0.5, 0.2315], ["C", 0.0, 0.8333, 0.2315], ["C", 0.0, 0.3333, 0.2315], ["H", 0.1667, 0.6667, 0.2546], ["H", 0.3333, 0.0, 0.2546], ["H", 0.1667, 0.1667, 0.2546], ["H", 0.3333, 0.5, 0.2546], ["H", 0.5, 0.8333, 0.2546], ["H", 0.5, 0.3333, 0.2546], ["H", 0.6667, 0.6667, 0.2546], ["H", 0.8333, 0.0, 0.2546], ["H", 0.6667, 0.1667, 0.2546], ["H", 0.8333, 0.5, 0.2546], ["H", 0.0, 0.8333, 0.2546], ["H", 0.0, 0.3333, 0.2546], ["O", 0.3204, 0.9062, 0.7666], ["O", 0.723, 0.3169, 0.8084], ["La", 0.216, 0.6969, 0.8002], ["La", 0.5005, 0.162, 0.6622], ["O", 0.6259, 0.0735, 0.6931], ["O", 0.7641, 0.7053, 0.8306], ["La", 0.3576, 0.4233, 0.7949], ["O", 0.5711, 0.437, 0.6854], ["O", 0.6439, 0.7966, 0.6273], ["O", 0.6571, 0.8305, 0.9641], ["O", 0.6479, 0.7807, 0.8987], ["O", 0.3053, 0.4928, 0.907], ["O", 0.6667, 0.3408, 0.6287], ["O", 0.6594, 0.3355, 0.9644], ["La", 0.6495, 0.8063, 0.7996], ["La", 0.7768, 0.5317, 0.9303], ["La", 0.5518, 0.1614, 0.9266], ["O", 0.6519, 0.8381, 0.7473], ["O", 0.1031, 0.005, 0.8481], ["O", 0.3405, 0.3785, 0.7411], ["O", 0.3428, 0.1602, 0.9646], ["La", 0.8055, 0.3423, 0.8643], ["La", 0.1748, 0.4771, 0.7331], ["O", 0.0711, 0.5889, 0.8464], ["La", 0.0069, 0.2875, 0.6604], ["O", 0.8418, 0.1563, 0.9614], ["La", 0.0556, 0.7462, 0.7354], ["O", 0.9997, 0.4976, 0.6304], ["O", 0.8148, 0.1481, 0.629], ["La", 0.809, 0.5319, 0.6637], ["La", 0.4702, 0.8897, 0.7292], ["O", 0.4766, 0.9796, 0.9633], ["O", 0.9852, 0.5167, 0.9631], ["La", 0.3404, 0.155, 0.8617], ["O", 0.1244, 0.3684, 0.8103], ["La", 0.9919, 0.7562, 0.8594], ["O", 0.5597, 0.1641, 0.7493], ["O", 0.993, 0.0193, 0.6262], ["La", 0.0114, 0.3557, 0.9327], ["O", 0.2868, 0.1201, 0.9094], ["La", 0.201, 0.4625, 0.8599], ["O", 0.8894, 0.0112, 0.7877], ["La", 0.4378, 0.5412, 0.6551], ["La", 0.5874, 0.5758, 0.8692], ["O", 0.9904, 0.3012, 0.8815], ["O", 0.3398, 0.9469, 0.8307], ["La", 0.0917, 0.9662, 0.6624], ["O", 0.9362, 0.4288, 0.6908], ["O", 0.2925, 0.6468, 0.9667], ["La", 0.3347, 0.1569, 0.7369], ["O", 0.0105, 0.5282, 0.7618], ["O", 0.6371, 0.0136, 0.8141], ["La", 0.784, 0.3379, 0.7298], ["La", 0.4473, 0.7301, 0.931], ["O", 0.9086, 0.0463, 0.6833], ["O", 0.3436, 0.6278, 0.7676], ["O", 0.3427, 0.1887, 0.7913], ["O", 0.4999, 0.5074, 0.9639], ["O", 0.7927, 0.5451, 0.8757], ["O", 0.1647, 0.8339, 0.6293], ["La", 0.8907, 0.2264, 0.7968], ["O", 0.8332, 0.678, 0.6276], ["O", 0.0305, 0.9992, 0.9645], ["Y", 0.683, 0.9502, 0.6612], ["O", 0.2375, 0.7125, 0.7143], ["O", 0.8387, 0.7037, 0.9657], ["O", 0.1943, 0.3462, 0.628], ["O", 0.5946, 0.5723, 0.7794], ["O", 0.5428, 0.3964, 0.9077], ["O", 0.3644, 0.8739, 0.9057], ["O", 0.5092, 0.9929, 0.6301], ["O", 0.3027, 0.04, 0.6932], ["La", 0.1951, 0.9136, 0.9373], ["O", 0.5459, 0.7411, 0.6883], ["La", 0.1875, 0.6781, 0.6642], ["O", 0.7924, 0.3323, 0.9141], ["La", 0.8459, 0.9081, 0.9318], ["O", 0.429, 0.6843, 0.8346], ["O", 0.3343, 0.6614, 0.6282], ["O", 0.1727, 0.3253, 0.964], ["La", 0.4882, 0.9071, 0.8599], ["La", 0.5767, 0.5884, 0.7282], ["O", 0.3259, 0.1561, 0.6296], ["Y", 0.4965, 0.0981, 0.7957], ["O", 0.0067, 0.7418, 0.6853], ["La", 0.8839, 0.0113, 0.7333], ["O", 0.9793, 0.8032, 0.9109], ["O", 0.5669, 0.1497, 0.8732], ["O", 0.9247, 0.238, 0.7459], ["O", 0.0835, 0.9842, 0.7438], ["La", 0.0967, 0.9965, 0.799], ["O", 0.7883, 0.5696, 0.7381], ["La", 0.7947, 0.5541, 0.7926], ["Y", 0.3499, 0.3372, 0.934], ["O", 0.23, 0.4748, 0.6823], ["O", 0.0242, 0.7572, 0.7969], ["O", 0.3821, 0.3826, 0.8463]]}, "structure_after_r2scan": {"lattice_angstrom": [[9.228, 5.328, 0.0], [-9.228, 5.328, 0.0], [0.0, 0.0, 46.235]], "sites_fractional": [["Si", 0.002, 0.5001, 0.5949], ["Si", 0.1659, 0.8329, 0.5934], ["Si", 0.9944, 0.9955, 0.5935], ["Si", 0.1707, 0.3297, 0.5931], ["Si", 0.3346, 0.6682, 0.5921], ["Si", 0.3329, 0.1627, 0.5945], ["Si", 0.5012, 0.4979, 0.5823], ["Si", 0.6589, 0.828, 0.5919], ["Si", 0.4959, 0.9948, 0.5934], ["Si", 0.6715, 0.3366, 0.5946], ["Si", 0.8325, 0.666, 0.5928], ["Si", 0.8296, 0.161, 0.5949], ["C", 0.1664, 0.6653, 0.5797], ["C", 0.3322, 0.9987, 0.5793], ["C", 0.1659, 0.1625, 0.5798], ["C", 0.3335, 0.4993, 0.5782], ["C", 0.4978, 0.8318, 0.578], ["C", 0.5008, 0.33, 0.5797], ["C", 0.6671, 0.6659, 0.5775], ["C", 0.8287, 0.9961, 0.5795], ["C", 0.6657, 0.1662, 0.5807], ["C", 0.8357, 0.5002, 0.5799], ["C", 0.9986, 0.8318, 0.5794], ["C", 0.0005, 0.3307, 0.5812], ["Si", 0.1664, 0.667, 0.5388], ["Si", 0.3324, 0.9994, 0.5388], ["Si", 0.1657, 0.1646, 0.5389], ["Si", 0.3325, 0.5001, 0.537], ["Si", 0.4994, 0.8339, 0.538], ["Si", 0.5001, 0.3313, 0.5376], ["Si", 0.6677, 0.6676, 0.5368], ["Si", 0.8323, 0.9999, 0.5388], ["Si", 0.6671, 0.1668, 0.5393], ["Si", 0.8347, 0.4999, 0.539], ["Si", 0.0003, 0.8331, 0.5387], ["Si", 0.9993, 0.3322, 0.5395], ["C", 0.1667, 0.5, 0.5248], ["C", 0.3333, 0.8333, 0.5248], ["C", 0.1667, 1.0, 0.5248], ["C", 0.3333, 0.3333, 0.5248], ["C", 0.5, 0.6667, 0.5248], ["C", 0.5, 0.1667, 0.5248], ["C", 0.6667, 0.5, 0.5248], ["C", 0.8333, 0.8333, 0.5248], ["C", 0.6667, 1.0, 0.5248], ["C", 0.8333, 0.3333, 0.5248], ["C", 0.0, 0.6667, 0.5248], ["C", 0.0, 0.1667, 0.5248], ["Si", 0.1667, 0.5, 0.4838], ["Si", 0.3333, 0.8333, 0.4838], ["Si", 0.1667, 1.0, 0.4838], ["Si", 0.3333, 0.3333, 0.4838], ["Si", 0.5, 0.6667, 0.4838], ["Si", 0.5, 0.1667, 0.4838], ["Si", 0.6667, 0.5, 0.4838], ["Si", 0.8333, 0.8333, 0.4838], ["Si", 0.6667, 1.0, 0.4838], ["Si", 0.8333, 0.3333, 0.4838], ["Si", 0.0, 0.6667, 0.4838], ["Si", 0.0, 0.1667, 0.4838], ["C", 0.1667, 0.6667, 0.4702], ["C", 0.3333, 0.0, 0.4702], ["C", 0.1667, 0.1667, 0.4702], ["C", 0.3333, 0.5, 0.4702], ["C", 0.5, 0.8333, 0.4702], ["C", 0.5, 0.3333, 0.4702], ["C", 0.6667, 0.6667, 0.4702], ["C", 0.8333, 0.0, 0.4702], ["C", 0.6667, 0.1667, 0.4702], ["C", 0.8333, 0.5, 0.4702], ["C", 0.0, 0.8333, 0.4702], ["C", 0.0, 0.3333, 0.4702], ["Si", 0.1667, 0.6667, 0.4293], ["Si", 0.3333, 0.0, 0.4293], ["Si", 0.1667, 0.1667, 0.4293], ["Si", 0.3333, 0.5, 0.4293], ["Si", 0.5, 0.8333, 0.4293], ["Si", 0.5, 0.3333, 0.4293], ["Si", 0.6667, 0.6667, 0.4293], ["Si", 0.8333, 0.0, 0.4293], ["Si", 0.6667, 0.1667, 0.4293], ["Si", 0.8333, 0.5, 0.4293], ["Si", 0.0, 0.8333, 0.4293], ["Si", 0.0, 0.3333, 0.4293], ["C", 1.0, 0.5, 0.4158], ["C", 0.1667, 0.8333, 0.4158], ["C", 0.0, 0.0, 0.4158], ["C", 0.1667, 0.3333, 0.4158], ["C", 0.3333, 0.6667, 0.4158], ["C", 0.3333, 0.1667, 0.4158], ["C", 0.5, 0.5, 0.4158], ["C", 0.6667, 0.8333, 0.4158], ["C", 0.5, 1.0, 0.4158], ["C", 0.6667, 0.3333, 0.4158], ["C", 0.8333, 0.6667, 0.4158], ["C", 0.8333, 0.1667, 0.4158], ["Si", 1.0, 0.5, 0.3749], ["Si", 0.1667, 0.8333, 0.3749], ["Si", 0.0, 0.0, 0.3749], ["Si", 0.1667, 0.3333, 0.3749], ["Si", 0.3333, 0.6667, 0.3749], ["Si", 0.3333, 0.1667, 0.3749], ["Si", 0.5, 0.5, 0.3749], ["Si", 0.6667, 0.8333, 0.3749], ["Si", 0.5, 1.0, 0.3749], ["Si", 0.6667, 0.3333, 0.3749], ["Si", 0.8333, 0.6667, 0.3749], ["Si", 0.8333, 0.1667, 0.3749], ["C", 0.1667, 0.6667, 0.3612], ["C", 0.3333, 0.0, 0.3612], ["C", 0.1667, 0.1667, 0.3612], ["C", 0.3333, 0.5, 0.3612], ["C", 0.5, 0.8333, 0.3612], ["C", 0.5, 0.3333, 0.3612], ["C", 0.6667, 0.6667, 0.3612], ["C", 0.8333, 0.0, 0.3612], ["C", 0.6667, 0.1667, 0.3612], ["C", 0.8333, 0.5, 0.3612], ["C", 0.0, 0.8333, 0.3612], ["C", 0.0, 0.3333, 0.3612], ["H", 0.1667, 0.6667, 0.3381], ["H", 0.3333, 0.0, 0.3381], ["H", 0.1667, 0.1667, 0.3381], ["H", 0.3333, 0.5, 0.3381], ["H", 0.5, 0.8333, 0.3381], ["H", 0.5, 0.3333, 0.3381], ["H", 0.6667, 0.6667, 0.3381], ["H", 0.8333, 0.0, 0.3381], ["H", 0.6667, 0.1667, 0.3381], ["H", 0.8333, 0.5, 0.3381], ["H", 0.0, 0.8333, 0.3381], ["H", 0.0, 0.3333, 0.3381], ["Si", 0.9963, 0.5024, 0.9982], ["Si", 0.1648, 0.833, 0.0095], ["Si", 0.0078, 0.0063, 1.0], ["Si", 0.1728, 0.3342, 0.9997], ["Si", 0.3287, 0.6658, 1.0], ["Si", 0.3329, 0.1691, 0.0002], ["Si", 0.5001, 0.5066, 0.0003], ["Si", 0.6678, 0.8355, 0.9993], ["Si", 0.4984, 0.997, 0.9993], ["Si", 0.6632, 0.3346, 0.9976], ["Si", 0.8311, 0.6711, 0.9999], ["Si", 0.8355, 0.1672, 0.9967], ["C", 0.1629, 0.6651, 0.0143], ["C", 0.3338, 0.0011, 0.014], ["C", 0.1691, 0.1688, 0.0147], ["C", 0.3325, 0.5026, 0.0142], ["C", 0.4991, 0.8327, 0.0131], ["C", 0.4999, 0.3363, 0.013], ["C", 0.6672, 0.6704, 0.0141], ["C", 0.8363, 0.0025, 0.0123], ["C", 0.6668, 0.1673, 0.0115], ["C", 0.8306, 0.5015, 0.0123], ["C", 0.999, 0.8353, 0.0145], ["C", 0.0015, 0.3357, 0.0114], ["Si", 0.1657, 0.6651, 0.0555], ["Si", 0.3341, 0.0009, 0.0555], ["Si", 0.1671, 0.1678, 0.0546], ["Si", 0.3334, 0.5003, 0.0544], ["Si", 0.5005, 0.8329, 0.054], ["Si", 0.5001, 0.3344, 0.0538], ["Si", 0.6663, 0.667, 0.0544], ["Si", 0.834, 0.0012, 0.0536], ["Si", 0.6674, 0.1668, 0.0532], ["Si", 0.8319, 0.4993, 0.0536], ["Si", 0.9988, 0.8334, 0.0556], ["Si", 0.9996, 0.3332, 0.0532], ["C", 0.1667, 0.5, 0.068], ["C", 0.3333, 0.8333, 0.068], ["C", 0.1667, 1.0, 0.068], ["C", 0.3333, 0.3333, 0.068], ["C", 0.5, 0.6667, 0.068], ["C", 0.5, 0.1667, 0.068], ["C", 0.6667, 0.5, 0.068], ["C", 0.8333, 0.8333, 0.068], ["C", 0.6667, 1.0, 0.068], ["C", 0.8333, 0.3333, 0.068], ["C", 0.0, 0.6667, 0.068], ["C", 0.0, 0.1667, 0.068], ["Si", 0.1667, 0.5, 0.1089], ["Si", 0.3333, 0.8333, 0.1089], ["Si", 0.1667, 1.0, 0.1089], ["Si", 0.3333, 0.3333, 0.1089], ["Si", 0.5, 0.6667, 0.1089], ["Si", 0.5, 0.1667, 0.1089], ["Si", 0.6667, 0.5, 0.1089], ["Si", 0.8333, 0.8333, 0.1089], ["Si", 0.6667, 1.0, 0.1089], ["Si", 0.8333, 0.3333, 0.1089], ["Si", 0.0, 0.6667, 0.1089], ["Si", 0.0, 0.1667, 0.1089], ["C", 0.1667, 0.6667, 0.1226], ["C", 0.3333, 0.0, 0.1226], ["C", 0.1667, 0.1667, 0.1226], ["C", 0.3333, 0.5, 0.1226], ["C", 0.5, 0.8333, 0.1226], ["C", 0.5, 0.3333, 0.1226], ["C", 0.6667, 0.6667, 0.1226], ["C", 0.8333, 0.0, 0.1226], ["C", 0.6667, 0.1667, 0.1226], ["C", 0.8333, 0.5, 0.1226], ["C", 0.0, 0.8333, 0.1226], ["C", 0.0, 0.3333, 0.1226], ["Si", 0.1667, 0.6667, 0.1634], ["Si", 0.3333, 0.0, 0.1634], ["Si", 0.1667, 0.1667, 0.1634], ["Si", 0.3333, 0.5, 0.1634], ["Si", 0.5, 0.8333, 0.1634], ["Si", 0.5, 0.3333, 0.1634], ["Si", 0.6667, 0.6667, 0.1634], ["Si", 0.8333, 0.0, 0.1634], ["Si", 0.6667, 0.1667, 0.1634], ["Si", 0.8333, 0.5, 0.1634], ["Si", 0.0, 0.8333, 0.1634], ["Si", 0.0, 0.3333, 0.1634], ["C", 1.0, 0.5, 0.1769], ["C", 0.1667, 0.8333, 0.1769], ["C", 0.0, 0.0, 0.1769], ["C", 0.1667, 0.3333, 0.1769], ["C", 0.3333, 0.6667, 0.1769], ["C", 0.3333, 0.1667, 0.1769], ["C", 0.5, 0.5, 0.1769], ["C", 0.6667, 0.8333, 0.1769], ["C", 0.5, 1.0, 0.1769], ["C", 0.6667, 0.3333, 0.1769], ["C", 0.8333, 0.6667, 0.1769], ["C", 0.8333, 0.1667, 0.1769], ["Si", 1.0, 0.5, 0.2178], ["Si", 0.1667, 0.8333, 0.2178], ["Si", 0.0, 0.0, 0.2178], ["Si", 0.1667, 0.3333, 0.2178], ["Si", 0.3333, 0.6667, 0.2178], ["Si", 0.3333, 0.1667, 0.2178], ["Si", 0.5, 0.5, 0.2178], ["Si", 0.6667, 0.8333, 0.2178], ["Si", 0.5, 1.0, 0.2178], ["Si", 0.6667, 0.3333, 0.2178], ["Si", 0.8333, 0.6667, 0.2178], ["Si", 0.8333, 0.1667, 0.2178], ["C", 0.1667, 0.6667, 0.2315], ["C", 0.3333, 0.0, 0.2315], ["C", 0.1667, 0.1667, 0.2315], ["C", 0.3333, 0.5, 0.2315], ["C", 0.5, 0.8333, 0.2315], ["C", 0.5, 0.3333, 0.2315], ["C", 0.6667, 0.6667, 0.2315], ["C", 0.8333, 0.0, 0.2315], ["C", 0.6667, 0.1667, 0.2315], ["C", 0.8333, 0.5, 0.2315], ["C", 0.0, 0.8333, 0.2315], ["C", 0.0, 0.3333, 0.2315], ["H", 0.1667, 0.6667, 0.2546], ["H", 0.3333, 0.0, 0.2546], ["H", 0.1667, 0.1667, 0.2546], ["H", 0.3333, 0.5, 0.2546], ["H", 0.5, 0.8333, 0.2546], ["H", 0.5, 0.3333, 0.2546], ["H", 0.6667, 0.6667, 0.2546], ["H", 0.8333, 0.0, 0.2546], ["H", 0.6667, 0.1667, 0.2546], ["H", 0.8333, 0.5, 0.2546], ["H", 0.0, 0.8333, 0.2546], ["H", 0.0, 0.3333, 0.2546], ["O", 0.384, 0.9286, 0.7664], ["O", 0.7858, 0.339, 0.8066], ["La", 0.282, 0.7197, 0.7999], ["La", 0.5753, 0.1475, 0.6623], ["O", 0.6778, 0.0231, 0.6884], ["O", 0.8451, 0.7528, 0.8312], ["La", 0.4243, 0.4447, 0.7949], ["O", 0.6524, 0.3906, 0.7001], ["O", 0.6365, 0.7984, 0.6263], ["O", 0.6696, 0.8401, 0.9638], ["O", 0.6734, 0.8246, 0.8954], ["O", 0.307, 0.476, 0.9101], ["O", 0.6744, 0.35, 0.6299], ["O", 0.6579, 0.3356, 0.962], ["La", 0.7228, 0.838, 0.7986], ["La", 0.8246, 0.5434, 0.9282], ["La", 0.6348, 0.1483, 0.9289], ["O", 0.724, 0.8574, 0.7456], ["O", 0.1755, 0.0232, 0.8495], ["O", 0.407, 0.4034, 0.7411], ["O", 0.3347, 0.1579, 0.9654], ["La", 0.8564, 0.3544, 0.862], ["La", 0.239, 0.5003, 0.7327], ["O", 0.1186, 0.5982, 0.8448], ["La", 0.032, 0.3066, 0.6611], ["O", 0.8392, 0.1666, 0.9609], ["La", 0.1278, 0.7839, 0.7357], ["O", 0.0067, 0.5042, 0.6306], ["O", 0.825, 0.15, 0.6306], ["La", 0.8366, 0.5564, 0.6655], ["La", 0.5316, 0.9051, 0.7307], ["O", 0.4775, 0.9852, 0.9643], ["O", 0.9969, 0.5151, 0.9631], ["La", 0.4112, 0.1731, 0.8608], ["O", 0.1891, 0.3835, 0.8102], ["La", 0.0507, 0.7748, 0.8596], ["O", 0.6364, 0.1693, 0.7487], ["O", 0.9816, 0.9911, 0.6285], ["La", 0.0595, 0.3724, 0.9323], ["O", 0.387, 0.1532, 0.9102], ["La", 0.2472, 0.4682, 0.8593], ["O", 0.9605, 0.0421, 0.7866], ["La", 0.4649, 0.5538, 0.6507], ["La", 0.6459, 0.6148, 0.866], ["O", 0.0341, 0.3104, 0.8791], ["O", 0.4052, 0.9655, 0.8297], ["La", 0.162, 0.008, 0.6619], ["O", 0.9849, 0.4618, 0.6905], ["O", 0.3026, 0.661, 0.9655], ["La", 0.4212, 0.1915, 0.7341], ["O", 0.0841, 0.5568, 0.7635], ["O", 0.7055, 0.0376, 0.8151], ["La", 0.8445, 0.3797, 0.7316], ["La", 0.4695, 0.7077, 0.9312], ["O", 0.997, 0.0837, 0.6834], ["O", 0.417, 0.6596, 0.7659], ["O", 0.419, 0.2161, 0.7913], ["O", 0.4991, 0.5219, 0.9656], ["O", 0.8355, 0.5539, 0.8728], ["O", 0.1643, 0.8336, 0.6286], ["La", 0.9575, 0.2563, 0.7947], ["O", 0.8099, 0.6664, 0.6272], ["O", 0.0301, 0.0053, 0.9653], ["Y", 0.7787, 0.9299, 0.66], ["O", 0.2989, 0.7353, 0.7124], ["O", 0.8408, 0.6983, 0.9652], ["O", 0.2026, 0.3445, 0.6276], ["O", 0.6628, 0.5959, 0.7831], ["O", 0.601, 0.5062, 0.9112], ["O", 0.4061, 0.8737, 0.9059], ["O", 0.4875, 0.9797, 0.6281], ["O", 0.3714, 0.053, 0.6923], ["La", 0.2588, 0.9408, 0.9352], ["O", 0.6586, 0.6977, 0.6818], ["La", 0.2124, 0.6946, 0.664], ["O", 0.8438, 0.3487, 0.9128], ["La", 0.8642, 0.8913, 0.932], ["O", 0.4907, 0.6984, 0.8344], ["O", 0.3399, 0.6557, 0.6271], ["O", 0.1917, 0.3267, 0.9648], ["La", 0.5507, 0.919, 0.8609], ["La", 0.648, 0.6061, 0.7302], ["O", 0.3464, 0.1677, 0.6295], ["Y", 0.5632, 0.1169, 0.7952], ["O", 0.0513, 0.7734, 0.686], ["La", 0.9575, 0.0419, 0.7333], ["O", 0.0226, 0.8115, 0.9114], ["O", 0.6267, 0.1601, 0.875], ["O", 0.995, 0.2702, 0.7439], ["O", 0.1638, 0.0241, 0.7437], ["La", 0.17, 0.0276, 0.7989], ["O", 0.866, 0.6134, 0.7426], ["La", 0.8689, 0.5856, 0.7951], ["Y", 0.3997, 0.3492, 0.9348], ["O", 0.2809, 0.4951, 0.6809], ["O", 0.0964, 0.7898, 0.7961], ["O", 0.4428, 0.4016, 0.8475]]}, "definitions": "The barrier for holes is the channel's valence edge less the insulator's, and that for electrons is the insulator's conduction edge less the channel's. By our own rule, the glass's valence edge passes over one filled level for every 20 anions, which in oxides usually puts it 0.2 to 0.7 eV under the highest, and with nitrogen can put it further. Its conduction edge passes over up to as many empty levels that are spread over fewer than ten atoms.", "notes_on_the_results": {"caveats": ["Half or more of this design's stacks partly crystallised, so its mean barriers aren't those of a wholly amorphous insulator."]}, "run_times": ["r²SCAN and HSE06 on the channel's crystal (8 atoms): 8 s on 16 vCPUs (Intel Xeon).", "melt, quench and vibrations of the glass with PET-MAD, 6 runs (95 atoms): 1,788 to 1,852 s each on 4 vCPUs (AMD EPYC).", "r²SCAN relaxation of the glass in the DFT code, 6 runs (95 atoms): 297 to 774 s each on 16 vCPUs (AMD EPYC, Intel Xeon).", "levels of the glass in the DFT code, once with HSE06 and twice with dielectric-dependent PBE0, 6 runs (95 atoms): 332 to 578 s each on 16 vCPUs (AMD EPYC, Intel Xeon).", "melt and quench of the insulator on the channel with PET-MAD, 10 runs (265 atoms): 1,187 to 1,265 s each on 16 vCPUs (AMD EPYC).", "r²SCAN relaxation of the stack in the DFT code, 10 runs (361 atoms): 265 to 736 s each on 16 vCPUs (AMD EPYC, Intel Xeon)."]}